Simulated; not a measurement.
{"formula": "Ag3TaSe2S2", "space_group": "Cmm2", "property": "dielectric response", "method": {"name": "r²SCAN perturbation theory for the field, and r²SCAN+rVV10 finite displacements for the vibrations, at 0 K", "program": "dft", "known_error": "In our tests against measurements, in r²SCAN, electronic permittivities under 5, in transition metals' compounds, were typically 10% off (4 crystals), and static ones under 20 were 4% off (85, mostly measured at room temperature)."}, "notes": ["The indices and the reflectance, at normal incidence, hold well below the gap and above the vibrations, and the polarisability is by Clausius and Mossotti's relation. A single permittivity is a mean over directions, and the single index and the reflectance follow from the mean electronic permittivity. The principal indices are listed lowest first, and the birefringence is their spread.", "Tensors have x along a and y in the plane of a and b, and a Born tensor is that of the atom at its site's listed position, with a row for each direction of the field. An element's sites are numbered in the structure's order.", "The listed frequencies are harmonic, at Γ and transverse, with each degenerate set given once. Stability away from Γ wasn't calculated.", "The static permittivity is for a cell that keeps its shape, so it leaves out any part from a piezoelectric strain.", "The values leave out spin–orbit coupling.", "The remaining notes are on the crystal's structure and ground state.", "r²SCAN+rVV10 puts Cu's and Ag's filled d levels too high, so such a compound's gap is typically 0.6 to 1.1 eV too narrow, and can close."], "structure": {"cell": {"a": 8.367, "b": 8.825, "c": 6.077}, "sites": [["Ag", "2a", 0, 0, 0], ["Ag", "4c", 0.25, 0.25, 0.4994], ["Ta", "2a", 0, 0, 0.5006], ["Se", "4d", 0.2437, 0, 0.7333], ["S", "4e", 0, 0.2138, 0.2773]], "relaxed_in": "r²SCAN+rVV10", "starting_structure": "a guess, made by putting other elements into another crystal's structure, and relaxing or resizing it with learned potentials"}, "values": {"static_permittivity": 5.25, "electronic_permittivity": 4.89, "ionic_permittivity": 0.36, "refractive_index": 2.21, "principal_refractive_indices": [2.202, 2.202, 2.233], "birefringence": 0.031, "reflectance_below_the_gap": 0.142, "electronic_polarisability_Å3_per_formula_unit": 30.3, "static_permittivity_tensor": [[5.16, 0, 0], [0, 5.4, 0], [0, 0, 5.19]], "electronic_permittivity_tensor": [[4.85, 0, 0], [0, 4.99, 0], [0, 0, 4.85]], "born_charges_e": [{"site": "Ag1", "mean": 0.45, "tensor": [[0.52, 0, 0], [0, 0.44, 0], [0, 0, 0.4]]}, {"site": "Ag2", "mean": 0.46, "tensor": [[0.36, -0.02, 0], [-0.08, 0.53, 0], [0, 0, 0.48]]}, {"site": "Ta", "mean": 1.99, "tensor": [[1.85, 0, 0], [0, 2.13, 0], [0, 0, 1.98]]}, {"site": "Se", "mean": -0.79, "tensor": [[-1.18, 0, -0.55], [0, -0.45, 0], [-0.58, 0, -0.73]]}, {"site": "S", "mean": -0.89, "tensor": [[-0.36, 0, 0], [0, -1.36, 0.68], [0, 0.64, -0.93]]}], "infrared_active_frequencies_cm-1": [34, 36, 95, 98, 99, 108, 111, 117, 163, 170, 175, 239, 241, 246, 262, 272, 373, 386], "permittivity_that_each_adds": [0.0, 0.0, 0.01, 0.0, 0.0, 0.02, 0.02, 0.01, 0.0, 0.02, 0.01, 0.01, 0.03, 0.03, 0.05, 0.02, 0.09, 0.04], "other_optical_frequencies_cm-1": [35, 161, 257], "highest_polar_longitudinal_frequency_cm-1": 391}, "ground_state": {"method": "r²SCAN+rVV10", "program": "dft", "energy_above_hull_meV_per_atom": 53, "magnetic_order": "none"}, "notes_on_the_results": {"notes": ["Of the 0.36 that the ions add to the mean permittivity, 0.09 comes from the vibration at 373 cm⁻¹ (kinetic energy 80% S and 18% Ta), 0.05 from that at 262 cm⁻¹ (62% S, 19% Ta and 12% Se) and 0.04 from that at 386 cm⁻¹ (91% S). The polar vibrations' mean frequency, weighted by what each adds and taken over inverse squares, is 202 cm⁻¹. That leaves out those under 98 cm⁻¹, which together add only 0.02.", "The lowest optical vibration's kinetic energy is 77% Ag and 20% Se, and the highest one's 91% S."]}, "run_times": {"this_property": ["r²SCAN+rVV10 finite-difference Γ-point phonons with their ground state (8 atoms, 105 k-points): 77 s on 16 vCPUs (AMD EPYC).", "r²SCAN DFPT permittivity and Born charges with their ground state (8 atoms, 105 k-points, further k-points of its own for the field's response): 18 s on 16 vCPUs (AMD EPYC).", "Together these used 25 vCPU-minutes."]}}